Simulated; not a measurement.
{"formula": "BiTeO4", "space_group": "C2", "property": "phonon spectrum", "method": {"name": "harmonic phonons by finite displacements in r²SCAN", "program": "The DFT code for the forces and phonopy 4.13 for the interpolation, with our own scripts for the force constants and sums", "known_error": "In our tests of r²SCAN on insulators without moments, the highest optical frequency at Γ, without any longitudinal shift, was typically 1.3% from the measured one (91 crystals) and the entropy at 298 K 1.2% (62), with nine in ten within about 6 and 4%, but one soft polar mode was 30% too low."}, "notes": ["The force constants are from frozen waves at 6 distinct wavevectors, on a superlattice that is at least 11 Å across.", "The LO–TO splitting is from Born charges and ε∞ found by perturbation theory with r²SCAN.", "The optical frequencies at Γ are without the shift of the longitudinal modes.", "The sums over the modes are given whether or not the crystal survives to each temperature, and leave out anharmonicity and thermal expansion.", "An instability between the calculated wavevectors could be missed, as could a weak one to a uniform strain.", "The Debye temperature is that of a Debye spectrum with the same mean frequency, and can lie far from the usual one, which rests on the sound waves.", "The dispersion's lines are in the reciprocal axes of the conventional cell, and run from Γ up to the wave that doubles the primitive cell. A point with * is interpolated, which is least sure for the lowest branches, and can make a real mode imaginary. At ζ = 0 the longitudinal modes have their shift for that direction.", "Wavevectors q are in the reciprocal axes of the conventional cell.", "The vibrations are calculated without spin–orbit coupling, which can shift them with such heavy atoms.", "The remaining notes are on the crystal's structure and ground state.", "With spin–orbit coupling a gap in r²SCAN is usually too narrow, so it needn't be nearer the real one than the gap without."], "structure": {"cell": {"a": 12.788, "b": 5.608, "c": 10.306, "beta": 114.56}, "sites": [["Bi", "2a", 0, 0, 0], ["Bi", "2b", 0, 0.0673, 0.5], ["Bi", "4c", 0.2251, 0.5085, 0.0986], ["Te", "4c", -0.0006, 0.552, 0.2493], ["Te", "4c", 0.2328, 0.6301, 0.6354], ["O", "4c", 0.0685, 0.767, 0.4058], ["O", "4c", 0.0784, 0.331, 0.9065], ["O", "4c", 0.1003, 0.6675, 0.1662], ["O", "4c", 0.0989, 0.3019, 0.3584], ["O", "4c", 0.1033, 0.7924, 0.874], ["O", "4c", 0.111, 0.4527, 0.6699], ["O", "4c", 0.1833, 0.9416, 0.6541], ["O", "4c", 0.1849, 0.148, 0.1585]], "relaxed_in": "r²SCAN", "starting_structure": "a calculated one from the Alexandria database"}, "values": {"has_imaginary_modes": false, "highest_frequency_cm-1": 741, "optical_frequencies_at_gamma_cm-1": [55, 55, 60, 63, 70, 83, 85, 87, 109, 112, 119, 119, 125, 130, 135, 153, 155, 164, 165, 170, 174, 186, 195, 197, 210, 226, 238, 250, 257, 263, 269, 270, 283, 296, 300, 328, 341, 343, 357, 358, 374, 375, 383, 389, 407, 408, 423, 431, 436, 439, 451, 490, 498, 503, 514, 539, 540, 568, 577, 603, 619, 629, 637, 657, 684, 694, 720, 723, 739], "highest_longitudinal_frequency_at_gamma_cm-1": 741, "frequencies_at_zone_boundary_cm-1": {"q = (0, 0, 1/2)": [33, 35, 40, 44, 52, 65, 67, 74, 83, 88, 92, 98, 110, 120, 124, 126, 138, 141, 155, 161, 166, 167, 176, 184, 187, 193, 201, 214, 222, 241, 253, 259, 264, 270, 281, 286, 288, 294, 341, 342, 349, 360, 373, 378, 383, 389, 398, 406, 415, 419, 434, 439, 454, 457, 497, 503, 504, 524, 541, 541, 574, 597, 606, 613, 635, 638, 685, 686, 720, 722, 732, 734], "q = (1/2, 1/2, 0)": [34, 47, 49, 61, 66, 66, 74, 77, 82, 86, 89, 101, 108, 115, 120, 124, 133, 149, 155, 160, 169, 173, 184, 186, 197, 201, 208, 214, 225, 242, 245, 257, 262, 267, 280, 290, 297, 310, 338, 344, 352, 358, 361, 372, 374, 384, 394, 399, 407, 418, 422, 440, 461, 481, 494, 501, 512, 541, 550, 572, 588, 598, 611, 622, 638, 645, 664, 677, 707, 719, 721, 731], "q = (1, 0, 0)": [35, 51, 54, 58, 64, 75, 78, 80, 83, 87, 93, 99, 114, 122, 124, 128, 129, 133, 153, 160, 162, 166, 175, 180, 192, 197, 207, 212, 244, 249, 252, 261, 261, 270, 284, 289, 292, 305, 340, 344, 345, 359, 360, 370, 379, 398, 404, 406, 421, 427, 439, 439, 448, 451, 493, 498, 540, 548, 584, 585, 591, 609, 612, 628, 639, 648, 667, 674, 706, 715, 719, 724], "q = (1/2, 1/2, 1/2)": [35, 48, 51, 53, 67, 70, 73, 80, 85, 88, 91, 98, 111, 118, 120, 124, 130, 137, 148, 162, 171, 172, 182, 186, 195, 204, 207, 216, 228, 246, 250, 252, 260, 272, 276, 290, 293, 313, 339, 347, 349, 355, 363, 373, 378, 386, 389, 397, 406, 415, 427, 436, 460, 476, 497, 502, 510, 540, 552, 570, 583, 602, 612, 625, 640, 651, 655, 679, 708, 717, 720, 732], "q = (1, 0, 1/2)": [42, 49, 53, 54, 60, 64, 75, 80, 88, 91, 100, 103, 108, 115, 122, 123, 130, 135, 146, 155, 160, 168, 172, 177, 184, 203, 203, 213, 249, 252, 255, 257, 264, 271, 274, 290, 300, 303, 337, 343, 345, 354, 367, 376, 381, 385, 407, 416, 419, 427, 436, 443, 446, 452, 494, 509, 536, 540, 586, 588, 590, 604, 619, 621, 635, 645, 667, 672, 705, 712, 724, 729]}, "dispersion_cm-1": {"(ζ, 0, 0)": {"ζ = 0": [0, 0, 0, 55, 57, 60, 70, 74, 83, 87, 89, 109, 116, 119, 120, 130, 135, 143, 153, 157, 165, 166, 174, 176, 195, 197, 200, 216, 238, 249, 252, 257, 263, 269, 281, 294, 296, 299, 332, 343, 346, 358, 374, 375, 382, 389, 405, 407, 419, 423, 431, 437, 451, 460, 493, 499, 503, 514, 539, 561, 568, 603, 618, 629, 637, 656, 671, 684, 702, 720, 727, 739], "ζ = 1/2*": [27, 36, 48, 57, 59, 65, 69, 75, 84, 89, 98, 109, 112, 113, 122, 127, 132, 135, 150, 158, 161, 167, 179, 183, 186, 203, 207, 215, 245, 247, 252, 256, 266, 268, 284, 291, 293, 299, 336, 344, 347, 360, 368, 372, 380, 391, 404, 409, 415, 426, 432, 445, 452, 453, 496, 502, 521, 536, 552, 558, 587, 606, 616, 630, 634, 649, 667, 686, 705, 720, 723, 731], "ζ = 1": [35, 51, 54, 58, 64, 75, 78, 80, 83, 87, 93, 99, 114, 122, 124, 128, 129, 133, 153, 160, 162, 166, 175, 180, 192, 197, 207, 212, 244, 249, 252, 261, 261, 270, 284, 289, 292, 305, 340, 344, 345, 359, 360, 370, 379, 398, 404, 406, 421, 427, 439, 439, 448, 451, 493, 498, 540, 548, 584, 585, 591, 609, 612, 628, 639, 648, 667, 674, 706, 715, 719, 724]}, "(0, ζ, 0)": {"ζ = 0": [0, 0, 0, 55, 55, 62, 63, 71, 85, 87, 88, 109, 112, 119, 125, 130, 135, 139, 155, 163, 164, 165, 170, 183, 186, 197, 210, 213, 226, 248, 250, 257, 263, 270, 271, 283, 297, 300, 328, 341, 346, 357, 374, 375, 377, 383, 394, 408, 410, 423, 436, 439, 449, 464, 490, 498, 510, 528, 540, 557, 577, 590, 603, 619, 629, 655, 657, 694, 709, 723, 723, 741], "ζ = 1/2*": [43, 44, 54, 59, 60, 67, 72, 80, 83, 86, 93, 101, 109, 111, 120, 127, 130, 145, 154, 161, 172, 172, 185, 188, 197, 201, 206, 210, 234, 243, 249, 258, 259, 272, 276, 289, 295, 308, 339, 344, 348, 354, 365, 371, 375, 388, 392, 400, 406, 418, 418, 443, 460, 477, 497, 504, 523, 544, 550, 562, 585, 588, 608, 630, 632, 652, 661, 679, 709, 718, 721, 731], "ζ = 1": [35, 51, 54, 58, 64, 75, 78, 80, 83, 87, 93, 99, 114, 122, 124, 128, 129, 133, 153, 160, 162, 166, 175, 180, 192, 197, 207, 212, 244, 249, 252, 261, 261, 270, 284, 289, 292, 305, 340, 344, 345, 359, 360, 370, 379, 398, 404, 406, 421, 427, 439, 439, 448, 451, 493, 498, 540, 548, 584, 585, 591, 609, 612, 628, 639, 648, 667, 674, 706, 715, 719, 724]}, "(0, 0, ζ)": {"ζ = 0": [0, 0, 0, 55, 55, 60, 64, 70, 83, 85, 88, 109, 115, 119, 119, 130, 135, 143, 153, 157, 165, 169, 174, 184, 195, 197, 197, 213, 227, 238, 251, 257, 263, 269, 272, 285, 296, 299, 341, 343, 346, 358, 374, 374, 379, 389, 407, 407, 421, 423, 431, 437, 451, 455, 495, 503, 514, 523, 539, 540, 568, 599, 604, 624, 629, 637, 684, 689, 720, 722, 726, 739], "ζ = 1/4*": [20, 22, 29, 52, 55, 64, 66, 72, 77, 87, 92, 107, 111, 118, 122, 128, 136, 143, 155, 159, 164, 167, 179, 182, 190, 196, 199, 214, 224, 240, 252, 258, 264, 269, 276, 285, 294, 297, 340, 343, 348, 360, 370, 377, 382, 389, 401, 411, 413, 422, 433, 438, 454, 455, 497, 500, 510, 524, 539, 542, 571, 599, 604, 619, 633, 638, 684, 688, 719, 722, 728, 737], "ζ = 1/2": [33, 35, 40, 44, 52, 65, 67, 74, 83, 88, 92, 98, 110, 120, 124, 126, 138, 141, 155, 161, 166, 167, 176, 184, 187, 193, 201, 214, 222, 241, 253, 259, 264, 270, 281, 286, 288, 294, 341, 342, 349, 360, 373, 378, 383, 389, 398, 406, 415, 419, 434, 439, 454, 457, 497, 503, 504, 524, 541, 541, 574, 597, 606, 613, 635, 638, 685, 686, 720, 722, 732, 734]}}, "density_of_states": {"bin_width_cm-1": 40, "percent_of_modes": [2, 9, 9, 7, 8, 5, 8, 5, 6, 7, 6, 3, 4, 3, 3, 5, 3, 4, 3]}, "mean_frequency_cm-1": 326, "mean_frequency_by_element_cm-1": {"Bi": 100, "Te": 211, "O": 412}, "debye_temperature_of_the_mean_frequency_K": 626, "widest_gap_cm-1": 15, "branch_groups": [{"branches": 38, "range_cm-1": [0, 313], "kinetic_energy_percent": {"O": 44, "Bi": 31, "Te": 25}}, {"branches": 16, "range_cm-1": [328, 481], "kinetic_energy_percent": {"O": 88, "Te": 11}}, {"branches": 18, "range_cm-1": [490, 741], "kinetic_energy_percent": {"O": 95}}], "zero_point_energy_meV_per_atom": 60.7, "vibrational_free_energy_meV_per_atom": {"50 K": 60, "100 K": 58, "200 K": 46, "298 K": 25, "600 K": -73, "1000 K": -259}, "vibrational_entropy_J_per_K_mol_atoms": {"50 K": 2.6, "100 K": 7.3, "200 K": 16.0, "298 K": 23.2, "600 K": 38.4, "1000 K": 50.6}, "isochoric_heat_capacity_J_per_K_mol_atoms": {"50 K": 4.4, "100 K": 9.3, "200 K": 16.1, "298 K": 19.7, "600 K": 23.3, "1000 K": 24.3}, "isochoric_specific_heat_at_298_K_J_per_g_K": 0.295, "mean_on_site_force_constant_N_per_m": {"Bi": 178, "Te": 511, "O": 190}, "rms_displacement_along_one_axis_at_298_K_Å": {"Bi": 0.088, "Te": 0.08, "O": 0.096}, "rms_displacement_along_one_axis_at_0_K_Å": {"Bi": 0.033, "Te": 0.032, "O": 0.059}, "rms_displacement_by_axis_at_298_K_Å": {"Bi": {"a": 0.085, "b": 0.089, "c": 0.092}, "Te": {"a": 0.087, "b": 0.072, "c": 0.074}, "O": {"a": 0.098, "b": 0.092, "c": 0.099}}}, "ground_state": {"method": "r²SCAN", "program": "dft", "energy_above_hull_meV_per_atom": 0, "magnetic_order": "none"}, "notes_on_the_results": {"notes": ["The zone's boundary is listed only where a wave doubles the cell. The softest mode there has 63% of its kinetic energy on Bi and 27% on Te. Bi moves furthest.", "The remaining notes are on the crystal's structure and ground state.", "Without spin–orbit coupling, a wide gap in r²SCAN of an oxide of Bi is typically within about 10% of the measured edge of absorption."]}, "run_times": {"this_property": ["r²SCAN single point, 330 runs: from 12 s (24 atoms, 96 k-points) to 1.8 min (48 atoms, 48 k-points) on 16 vCPUs, summing to 5.0 h.", "r²SCAN DFPT permittivity and Born charges with their ground state (24 atoms, 30 k-points, further k-points of its own for the field's response): 38 s on 16 vCPUs (AMD EPYC).", "phonopy, phonon spectrum and thermal properties from given force constants (24 atoms): 10 s on 4 vCPUs (AMD EPYC).", "phonopy, phonon density of states from given force constants (24 atoms): 5 s on 4 vCPUs (AMD EPYC).", "phonopy, phonon dispersion from given force constants (24 atoms): 2 s on 4 vCPUs (AMD EPYC).", "Together these used 80 vCPU-hours."]}}